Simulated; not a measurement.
{"formula": "V5MnRu2", "space_group": "I4/mmm", "property": "magnetic moments under pressure", "method": {"name": "r²SCAN, from cells of slightly less and more volume with the shape and atoms relaxed, at 0 K", "program": "dft", "known_error": "In our tests of r²SCAN on three strongly magnetic metals, the net moment's fall with pressure was within 12% of the measured one in two of them, but three times too small in YFe₂, and in 29 crystals whose d ln m/d ln V was 1 or more, another meta-GGA found no magnetic order in half, and typically differed by a factor of two in the rest."}, "notes": ["The remaining notes are on the crystal's structure and ground state.", "r²SCAN can give a metal moments that are too large, or that the real one lacks, and can choose the wrong order."], "structure": {"cell": {"a": 4.177, "c": 11.885}, "sites": [["V", "2a", 0, 0, 0], ["V", "8g", 0, 0.5, 0.1213], ["Mn", "2b", 0, 0, 0.5], ["Ru", "4e", 0, 0, 0.2509]], "relaxed_in": "r²SCAN", "starting_structure": "a calculated one from the Alexandria database"}, "values": {"log_moment_slope_with_log_volume": 15.7, "hydrostatic_bulk_modulus_GPa": 146}, "ground_state": {"method": "r²SCAN", "program": "dft", "energy_above_hull_meV_per_atom": 35, "magnetic_order": "ferrimagnetic"}, "notes_on_the_results": {"notes": ["With 2% less and more volume (steps of 0.02 in ln V), and the shape and atoms relaxed, in the same magnetic order, the pressure changes by +2.97 and −2.87 GPa, which is a bulk modulus of 146 GPa. Each 1% of volume changes a by 0.34% and c by 0.32%.", "The integral of the spin density's size, which is 0.75 μB per atom, changes by −38.33% when squeezed and by +24.62% when stretched, so d ln m/d ln V is 15.74. The net moment changes by −0.026 and −0.013 μB per formula unit."]}, "run_times": {"this_property": ["r²SCAN relaxation in a fixed cell, 5 runs (8 atoms, 864 k-points, spin-polarised): from 14 s (1 step) to 23 s (3 steps) on 16 vCPUs (AMD EPYC), summing to 99 s."]}}